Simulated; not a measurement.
{"formula": "HgGa4As4Se", "space_group": "R3m", "property": "point defect", "of": {"defect": "Mn on Ga's site", "site": ["Ga", "3a", 0, 0, 0.7971]}, "method": {"name": "r²SCAN+rVV10 supercell at one k-point, searched from several starting structures in PBEsol, corrected for its size, and set against HSE06's band edges", "program": "VASP 6.6.1, with our DFT code for the band edges and the permittivity, and pydefect 0.10.1 for the correction", "known_error": "Twenty-nine levels of Ti to Cu, nearly all in tetrahedral semiconductors, were 0.2 eV from measured ones on average, but both in gaps of over 3.5 eV were 0.8 too high; formation energies were 0.5 eV off for Schottky and Frenkel pairs, nearly all in halides, and a like calculation of neutral oxygen vacancies was 0.8 eV off."}, "notes": ["Charges from +4 to −4 were calculated, in a supercell of 70 atoms whose images lie 10.7 Å apart. There, at one mean-value k-point, away from Γ, VASP relaxed 52 defect structures with PBEsol, and then, with r²SCAN+rVV10, the best at each charge that the defect held. A relaxation stops, often at its first step in the second functional, once it is predicted to gain under 4 meV more in the first or 8 meV in the second, and that gain is counted. One that runs out of steps may have up to 50 meV left. The size correction (after Kumagai and Oba) uses a static permittivity of 14.7 to 15.8 by axis. Of three sites it is on the one that is lowest at a charge of +4, by 0.08 and 0.12 eV in PBEsol. Its other charges were started only there, and on another site its levels may differ. Of the four sites that Ga has, only three were calculated.", "Where Mn has a partly filled d or f shell, its levels are less sure, since r²SCAN misplaces such a shell.", "Only the nearest neighbours are listed, so longer bonds may be left out.", "The remaining notes are on the crystal's structure and ground state.", "Without spin–orbit coupling, a narrow gap in r²SCAN+rVV10 of a compound of Sb, Te, Hg or Tl can be too wide as well as too narrow.", "With spin–orbit coupling a gap in r²SCAN+rVV10 is usually too narrow, so it needn't be nearer the real one than the gap without."], "caution": "Some of these results are doubtful; see the notes after them.", "structure": {"cell": {"a": 4.026, "c": 50.365}, "sites": [["Hg", "3a", 0, 0, 0], ["Ga", "3a", 0, 0, 0.1949], ["Ga", "3a", 0, 0, 0.3992], ["Ga", "3a", 0, 0, 0.5925], ["Ga", "3a", 0, 0, 0.7971], ["As", "3a", 0, 0, 0.0503], ["As", "3a", 0, 0, 0.2436], ["As", "3a", 0, 0, 0.4479], ["As", "3a", 0, 0, 0.8457], ["Se", "3a", 0, 0, 0.6402]], "relaxed_in": "r²SCAN+rVV10", "starting_structure": "a calculated one, made by putting other elements into a structure from the Materials Project or the Crystallography Open Database and relaxing it with the learned potential PET-OMat"}, "values": {"host_band_gap_eV": 0.98, "stable_charges": [0, -1], "transition_levels": [{"charges": "0/-1", "above_valence_band_eV": 0.11, "below_conduction_band_eV": 0.88}], "formation_energy_with_fermi_level_at_valence_band_top_eV": {"0": 1.49, "-1": 1.6}, "formation_energy_with_fermi_level_in_mid_gap_eV": 1.11, "growth_for_these_energies": {"favours_the_defect": "most", "chemical_potentials_from_elements_at_0_K_eV": {"Mn": -1.26, "Ga": -0.88}, "in_equilibrium_with": ["the phases into which the crystal would decompose, in its place", "elemental As", "elemental Hg", "solid GaAs from the Materials Project", "solid HgGa₂Se₄ from the Materials Project", "solid MnSe from the Materials Project"]}, "unpaired_electrons": {"0": 4, "-1": 5}}, "ground_state": {"method": "r²SCAN+rVV10", "program": "our DFT code", "energy_above_hull_meV_per_atom": 17, "magnetic_order": "none"}, "notes_on_the_results": {"notes": ["Aligned by the mean electrostatic potential, HSE06's valence-band top lies 0.18 eV below r²SCAN+rVV10's, and its conduction-band bottom 0.26 eV above r²SCAN+rVV10's, whose gap is 0.55 eV with the supercell's settings. These values leave out spin–orbit coupling, which narrows the ground state's gap by 0.11 eV. Unless it is said below, a deep level stays put while those edges move, so its depth changes by that edge's shift.", "At a charge of 0 the hole has a wide orbital made of the band's own states, so that hole's energy is counted from the valence-band top, and moves with it from r²SCAN to HSE06.", "At a charge of 0, with four unpaired electrons and 89% of the atoms' spin on one Mn, it has 4 As at 2.47 Å, where Ga had 4 As at 2.46 Å. At a charge of −1, with five unpaired electrons and 94% of the atoms' spin on one Mn, it has 4 As at 2.49 Å, where Ga had 4 As at 2.46 Å.", "These energies put the crystal 17 meV per atom above its competing phases of other formulas, which is within the functional's error, so it is taken as level with them, which narrows the chemical potentials' range or fixes them.", "With the Fermi level at the valence-band top, the formation energy is 3.50 eV at a charge of +2 and 1.74 eV at +1. By these runs those charges are never stable, and in a larger cell the defect may not keep them.", "Elemental Mn is taken as antiferromagnetic, body-centred cubic δ-Mn. That came out below α-Mn, the real form at room temperature, in the collinear magnetic orders that we calculated."]}, "run_times": {"this_property": ["Our DFT code, r²SCAN single point, 2 runs (10 atoms): 11 s (49 k-points) and 15 s (196 k-points) on 4 vCPUs (AMD EPYC).", "Our DFT code, r²SCAN single point with band energies (10 atoms, 121 k-points, bands at 88 k-points): 20 s on 16 vCPUs (AMD EPYC).", "Our DFT code, r²SCAN single point with band energies (10 atoms, 121 k-points, bands at 3 k-points): 15 s on 4 vCPUs (AMD EPYC).", "Our DFT code, HSE06 single point (10 atoms, 100 k-points): 1.9 min on 16 vCPUs (AMD EPYC).", "Our DFT code, r²SCAN single point with band energies (10 atoms, 100 k-points, bands at 4 k-points): 12 s on 4 vCPUs (AMD EPYC).", "Our DFT code, r²SCAN DFPT Γ-point phonons, permittivity and Born charges with their ground state (10 atoms, 196 k-points, further k-points of its own for the field's response): 3.1 min on 16 vCPUs (AMD EPYC).", "pydefect, finite-size charge corrections, 53 runs: 2 to 4 s each on 4 vCPUs, summing to 2.3 min.", "Its runs, timed or not, include those on the perfect crystal, and any on an element, but not those behind its hull of competing phases."]}}